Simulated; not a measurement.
{"formula": "Y2BiTe", "space_group": "R-3m", "property": "relaxed structure and formation energy", "method": {"name": "r²SCAN+rVV10", "program": "our DFT code"}, "notes": ["A learned potential took the relaxation's first steps, and DFT finished it. No distortion of lower symmetry was looked for, except any that an order of spins or orbitals brings, so the crystal may be unstable against one.", "The values with spin–orbit coupling rest on a further run, with no atom moved. All the others leave it out. In our tests on six compounds, our DFT code and VASP differed by 0.01 eV per atom on average in the coupling's effect on the formation energy.", "The hull is built from a list of measured and predicted phases of these elements, in the same method. Most of those were relaxed by a learned potential and then loosely by DFT, which in a few left the potential's cell as it was.", "In our tests the cohesive energies of 22 transition metals missed by 0.4 eV per atom on average, and a compound carries its elements' errors in proportion.", "Without spin–orbit coupling, which lowers free atoms of Tl, Pb, Bi and Po, the cohesive energy is too high.", "The states at the Fermi level are averaged over about 0.1 eV.", "The formation energy is relative to hcp Y (ferromagnetic in r²SCAN+rVV10, unlike the real metal; the moments lower that metal by about 40 meV per Y atom), rhombohedral Bi and trigonal Te.", "Our list of phases has no other structure of this formula, so none was compared."], "structure": {"cell": {"a": 4.404, "c": 21.479}, "sites": [["Y", "6c", 0, 0, 0.251], ["Bi", "3a", 0, 0, 0], ["Te", "3b", 0, 0, 0.5]], "relaxed_in": "r²SCAN+rVV10", "before_relaxation": {"source": "a calculated one from the Alexandria database", "space_group": "R-3m", "cell": {"a": 4.435, "c": 21.598}, "sites": [["Y", "6c", 0, 0, 0.2504], ["Bi", "3a", 0, 0, 0], ["Te", "3b", 0, 0, 0.5]]}}, "values": {"formation_energy_eV_per_atom": -1.366, "energy_above_hull_meV_per_atom": 8, "cohesive_energy_eV_per_atom": 4.8, "band_gap_eV": 0.0, "states_at_fermi_level_per_eV_per_atom": 0.4, "unenhanced_sommerfeld_coefficient_mJ_per_K2_per_mol_of_atoms": 0.94, "density_g_per_cm3": 7.1, "volume_Å3_per_atom": 30.06, "magnetic_order": "none", "formation_energy_with_spin_orbit_eV_per_atom": -1.349, "band_gap_with_spin_orbit_eV": 0.0, "states_at_fermi_level_with_spin_orbit_per_eV_per_atom": 0.41, "dimensions_of_bonding": 3, "is_polar": false, "nearest_neighbours_Å": {"Y–Bi": 3.1, "Y–Te": 3.12}, "neighbours": {"Y": "3 Bi at 3.10 Å and 3 Te at 3.12 Å", "Bi": "6 Y at 3.10 Å [octahedron]", "Te": "6 Y at 3.12 Å [TeY₆ octahedron]"}, "lowest_mixture_of_other_formulas": [{"formula": "Y3Bi2Te", "space_group": "Immm", "share_of_atoms": 0.75, "formation_energy_eV_per_atom": -1.306, "structure_is_from": "OQMD"}, {"formula": "YTe", "space_group": "P6_3/mmc", "share_of_atoms": 0.25, "formation_energy_eV_per_atom": -1.578, "structure_is_by_analogy": true}], "energy_above_that_mixture_meV_per_atom": 8}, "notes_on_the_results": {"notes": ["Through its 3 Te, Y shares edges with 3 Y, and corners with 9 Y (Y–Te–Y 90 to 180°). That count leaves out Bi.", "The YTe in the mixture lies 35 meV per atom below a measured form, which is in space group Fm-3m (COD 9008769).", "The relaxed crystal is itself among the listed phases, one from Alexandria.", "No lower state came from starting with parallel spins."], "on_the_method": {"known_error": "On compounds with a large volume per atom in our tests, it missed measured formation enthalpies by 0.06 eV per atom and volumes by 1.7% on average. Its competing phases and elements may have used any of our builds. Put on one zero, their energies agreed within 0.13 meV per atom in nine of ten, but about one magnetic run in fifty ended in another state."}}, "run_times": {"relaxation_and_ground_state": ["The learned potential PET-MAD, first guess at the structure, which DFT may not use (4 atoms): 11 s on 4 vCPUs (Intel Xeon).", "Our DFT code, r²SCAN+rVV10 single point, 4 runs (4 atoms): from 6 s (256 k-points, light settings) to 10 s (108 k-points, spin-polarised) on 4 vCPUs, summing to 31 s.", "Our DFT code, r²SCAN+rVV10 relaxation (4 atoms, 338 k-points, 5 steps): 14 s on 4 vCPUs (Intel Xeon).", "Our DFT code, r²SCAN+rVV10 relaxation (4 atoms, 2,048 k-points, 4 steps): 16 s on 16 vCPUs (AMD EPYC).", "Our DFT code, r²SCAN+rVV10 single point with band energies (4 atoms, 392 k-points, bands at 180 k-points): 11 s on 4 vCPUs (AMD EPYC).", "Our DFT code, r²SCAN+rVV10 single point with density of states (4 atoms, 1,323 k-points): 8 s on 16 vCPUs (AMD EPYC).", "Our DFT code, r²SCAN+rVV10+SOC single point with density of states (4 atoms, 1,323 k-points): 19 s on 16 vCPUs (AMD EPYC).", "Together these used 16 vCPU-minutes."]}}